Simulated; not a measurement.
{"formula": "SrCaF5", "space_group": "P4/mmm", "property": "relaxed structure and formation energy", "method": {"name": "r²SCAN", "program": "dft", "known_error": "On oxides and halides in our tests, it missed measured formation enthalpies by 0.07 eV per atom and volumes by 1% on average. Its competing phases and elements may have used any of our builds. Put on one zero, their energies agreed within 0.13 meV per atom in nine of ten, but about one magnetic run in fifty ended in another state."}, "notes": ["A learned potential took the relaxation's first steps, and DFT finished it. No distortion of lower symmetry was looked for, except any that an order of spins or orbitals brings, so the crystal may be unstable against one.", "The hull is built from a list of measured and predicted phases of these elements, in the same method. Most of those were relaxed by a learned potential and then loosely by DFT, which in a few left the potential's cell as it was.", "A label such as F1 counts that element's sites, in the structure's order.", "The formation energy is relative to fcc Sr (ferromagnetic in r²SCAN, unlike the real metal; the moments lower that metal by about 8 meV per Sr atom), fcc Ca and F₂ molecules.", "Our list of phases has no other structure of this formula, so none was compared.", "r²SCAN can give a metal moments that are too large, or that the real one lacks, and can choose the wrong order."], "caution": "Some of these results are doubtful; see the notes after them.", "structure": {"cell": {"a": 3.925, "c": 5.961}, "sites": [["Sr", "1a", 0, 0, 0], ["Ca", "1d", 0.5, 0.5, 0.5], ["F", "1c", 0.5, 0.5, 0], ["F", "4i", 0, 0.5, 0.2773]], "relaxed_in": "r²SCAN", "before_relaxation": {"source": "a calculated one from the Alexandria database", "space_group": "P4/mmm", "cell": {"a": 4.015, "c": 5.957}, "sites": [["Sr", "1a", 0, 0, 0], ["Ca", "1d", 0.5, 0.5, 0.5], ["F", "1c", 0.5, 0.5, 0], ["F", "4i", 0, 0.5, 0.2826]]}}, "values": {"formation_energy_eV_per_atom": -3.556, "energy_above_hull_meV_per_atom": 88, "cohesive_energy_eV_per_atom": 4.74, "band_gap_eV": 0.0, "states_at_fermi_level_per_eV_per_atom": 0.13, "unenhanced_sommerfeld_coefficient_mJ_per_K2_per_mol_of_atoms": 0.3, "density_g_per_cm3": 4.03, "volume_Å3_per_atom": 13.12, "magnetic_order": "ferromagnetic", "kind_of_order_is_decided_in_this_method": false, "net_moment_μB_per_formula_unit": 1.0, "dimensions_of_bonding": 3, "is_polar": false, "nearest_neighbours_Å": {"Ca–F": 2.37, "F–F": 2.57, "Sr–F": 2.57}, "neighbours": {"Sr": "12 F (8 at 2.57 and 4 at 2.78 Å) [SrF₁₂ cuboctahedron]", "Ca": "10 F (8 at 2.37 and 2 at 2.98 Å)", "F1": "8 F at 2.57 Å, 4 Sr at 2.78 Å and 2 Ca at 2.98 Å", "F2": "2 Ca at 2.37 Å and 2 Sr at 2.57 Å"}, "shortest_distances_of_other_pairs_Å": {"Sr–Sr": 3.92, "Ca–Ca": 3.92}, "lowest_mixture_of_other_formulas": [{"formula": "CaF2", "space_group": "Fm-3m", "share_of_atoms": 0.429, "formation_energy_eV_per_atom": -4.245, "structure_is_from": "the Materials Project"}, {"formula": "SrF2", "space_group": "Fm-3m", "share_of_atoms": 0.429, "formation_energy_eV_per_atom": -4.24, "structure_is_from": "the Materials Project"}, {"formula": "F2", "space_group": "C2/c", "share_of_atoms": 0.143, "formation_energy_eV_per_atom": -0.048, "structure_is_from": "the Materials Project"}], "energy_above_that_mixture_meV_per_atom": 88}, "notes_on_the_results": {"notes": ["The states at the Fermi level are averaged over about 0.1 eV. Its bands overlap so little that this average may be what gives it most of them, so they and the Sommerfeld coefficient are only rough.", "Through its 12 F, Sr shares faces with 4 Sr and 8 Ca, and corners with 4 Sr. Through its 10 F, Ca shares faces with 8 Sr, edges with 4 Ca, and corners with 2 Ca.", "The magnetic order is undecided, since the lowest states are too close to rank with confidence.", "It has no gap, as the valence and conduction bands overlap, by at least 0.11 eV. The crystal's carriers and moments are those of holes in its anions' p bands. A functional without exact exchange spreads such holes too far, and so can a hybrid on the same symmetric structure. A real crystal would probably trap them, on single anions or in bonds between two, and not be a magnetic metal."]}, "run_times": {"relaxation_and_ground_state": ["The learned potential PET-MAD, first guess at the structure, which DFT may not use (7 atoms): 11 s on 4 vCPUs (AMD EPYC).", "r²SCAN single point, 11 runs: from 6 s (7 atoms, 96 k-points, spin-polarised) to 17 s (14 atoms, 144 k-points, spin-polarised, light settings) on 4 vCPUs (AMD EPYC), summing to 1.9 min.", "r²SCAN single point, 2 runs (spin-polarised): 9 s (14 atoms, 486 k-points) and 13 s (28 atoms, 90 k-points, light settings) on 16 vCPUs (AMD EPYC).", "r²SCAN relaxation (7 atoms, 392 k-points, spin-polarised, 6 steps): 10 s on 16 vCPUs (AMD EPYC).", "r²SCAN single point with band energies, 2 runs (7 atoms, 972 k-points, spin-polarised): 10 s (bands at 233 k-points) and 14 s (bands at 698 k-points) on 16 vCPUs (AMD EPYC).", "r²SCAN single point with band energies, 2 runs (7 atoms, 972 k-points, spin-polarised): 15 s (bands at 21 k-points) and 15 s (bands at 3 k-points) on 4 vCPUs (AMD EPYC).", "Together these used 25 vCPU-minutes."]}}